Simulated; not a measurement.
{"formula": "MnRhSn4", "space_group": "I422", "property": "magnetic ground state among collinear orders", "method": {"name": "r²SCAN", "program": "dft", "known_error": "On metals of V to Ni other than oxides and halides in our tests, it told rightly whether a magnet has a net moment or is an antiferromagnet in 82 of 96, made strong magnets' net moments 14% too large on average, and gave moments to 13 of 22 that have no magnetic order. Its competing phases and elements may have used any of our builds. Put on one zero, their energies agreed within 0.13 meV per atom in nine of ten, but about one magnetic run in fifty ended in another state."}, "notes": ["The moments are spins alone, and a site's is that within a sphere whose radius is about 0.4 of its atom's shortest bond.", "The values with spin–orbit coupling rest on a further run, with no atom moved and the spins started along c. All the others leave it out.", "r²SCAN puts grey tin, the reference for Sn, about 0.1 eV per atom too far below white tin, the metal (against the real difference in Mehl et al., arXiv:2010.07168). So a metal's formation energy can be about 0.1 eV too high for each Sn atom, as our fit to measured intermetallics also finds, with a wide scatter. That changes its energy above the hull only where elemental Sn is a competing phase.", "Plain r²SCAN's moments in the antiferromagnetic metals that we tested were about right where the measured ones are large, but 1 to 2 μB too high where those are about 2 μB or less. Plain r²SCAN also gives moments, small or large, to many metals that have no magnetic order."], "caution": "Some of these results are doubtful; see the notes after them.", "structure": {"cell": {"a": 6.63, "c": 5.51}, "sites": [["Mn", "2a", 0, 0, 0], ["Rh", "2b", 0, 0, 0.5], ["Sn", "8j", 0.3398, 0.8398, 0.25]], "relaxed_in": "r²SCAN", "starting_structure": "a calculated one from the Open Quantum Materials Database"}, "values": {"magnetic_order": "antiferromagnetic", "kind_of_order_is_decided_in_this_method": true, "net_moment_μB_per_formula_unit": 0.0, "site_moments_μB": {"Mn": [3.51, -3.51], "Rh": [0.31, -0.31]}, "with_spin_orbit": {"sizes_of_spin_moments_μB": {"Mn": 3.53, "Rh": 0.3}}, "without_it_on_the_same_k_points": {"sizes_of_spin_moments_μB": {"Mn": 3.53, "Rh": 0.3}}, "list_of_orders": [{"order": "the ground state's order (spins opposed in all of the Mn–Mn pairs at 5.45 Å, none at 5.54 Å and none at 6.63 Å)", "energy_meV_per_magnetic_atom": -25}, {"order": "spins opposed in half of the Mn–Mn pairs at 5.45 Å, all at 5.54 Å and all at 6.63 Å", "energy_meV_per_magnetic_atom": -18.1}, {"order": "spins opposed in half of the Mn–Mn pairs at 5.45 Å, all at 5.54 Å and none at 6.63 Å", "energy_meV_per_magnetic_atom": -10.9}, {"order": "spins opposed in half of the Mn–Mn pairs at 5.45 Å, all at 5.54 Å and half at 6.63 Å", "energy_meV_per_magnetic_atom": -2.6}, {"order": "parallel spins", "energy_meV_per_magnetic_atom": 0}]}, "ground_state": {"method": "r²SCAN", "program": "dft", "energy_above_hull_meV_per_atom": 63}, "notes_on_the_results": {"notes": ["By their coarse meshes of k-points, the list's energies can be several meV off.", "Spins are opposed in all of the Mn–Mn pairs at 5.44 Å and in none at 5.51 Å. The spins form alternating (100) layers, 3.3 Å apart.", "This is the lowest state found from six collinear starts. The list's distances and energies, per Mn, are from rougher runs with fewer k-points, on the structure relaxed from parallel spins. With the two compared states relaxed and with the full k-points, this state lies 29 meV per Mn below parallel spins. The list leaves out further states, from +14.7 up."]}}